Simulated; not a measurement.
{"formula": "Zr4GaC2Bi", "space_group": "P-6m2", "property": "relaxed structure and formation energy", "method": {"name": "r²SCAN", "program": "dft", "known_error": "On alloys and other crystals with few anions or none in our tests, it missed measured formation enthalpies by 0.05 eV per atom and volumes by 1.5% on average. Its competing phases and elements may have used any of our builds. Put on one zero, their energies agreed within 0.13 meV per atom in nine of ten, but about one magnetic run in fifty ended in another state."}, "notes": ["A learned potential took the relaxation's first steps, and DFT finished it. No distortion of lower symmetry was looked for, except any that an order of spins or orbitals brings, so the crystal may be unstable against one.", "The values with spin–orbit coupling rest on a further run, with no atom moved. All the others leave it out.", "The hull is built from a list of measured and predicted phases of these elements, in the same method. Most of those were relaxed by a learned potential and then loosely by DFT, which in a few left the potential's cell as it was.", "In our tests the cohesive energies of 22 transition metals missed by 0.4 eV per atom on average, and a compound carries its elements' errors in proportion.", "Without spin–orbit coupling, which lowers free atoms of Tl, Pb, Bi and Po, the cohesive energy is too high.", "The states at the Fermi level are averaged over about 0.1 eV.", "A label such as Zr1 counts that element's sites, in the structure's order.", "Our list of phases has no other structure of this formula, so none was compared."], "values": {"formation_energy_eV_per_atom": -0.786, "energy_above_hull_meV_per_atom": 38, "cohesive_energy_eV_per_atom": 6.17, "band_gap_eV": 0.0, "states_at_fermi_level_per_eV_per_atom": 0.29, "unenhanced_sommerfeld_coefficient_mJ_per_K2_per_mol_of_atoms": 0.68, "density_g_per_cm3": 7.75, "volume_Å3_per_atom": 17.88, "magnetic_order": "none", "formation_energy_with_spin_orbit_eV_per_atom": -0.777, "band_gap_with_spin_orbit_eV": 0.0, "states_at_fermi_level_with_spin_orbit_per_eV_per_atom": 0.3, "dimensions_of_bonding": 3, "is_polar": false, "nearest_neighbours_Å": {"Zr–C": 2.31, "Zr–Ga": 2.98, "Zr–Bi": 3.14}, "neighbours": {"Zr1": "3 C at 2.31 Å, 3 Bi at 3.14 Å and 9 Zr (3 at 3.15 and 6 at 3.39 Å)", "Zr2": "3 C at 2.32 Å, 3 Ga at 2.98 Å and 9 Zr (3 at 3.15 and 6 at 3.39 Å)", "Ga": "6 Zr at 2.98 Å", "C": "6 Zr (3 at 2.31 and 3 at 2.32 Å) [CZr₆ octahedron, angles 86 to 94°]", "Bi": "6 Zr at 3.14 Å and 6 Bi at 3.39 Å [anticuboctahedron]"}, "shortest_distances_of_other_pairs_Å": {"Ga–Ga": 3.39}, "lowest_mixture_of_other_formulas": [{"formula": "Zr3C2Bi", "space_group": "P6_3/mmc", "share_of_atoms": 0.75, "formation_energy_eV_per_atom": -0.856, "structure_is_from": "OQMD"}, {"formula": "ZrGa", "space_group": "I4_1/amd", "share_of_atoms": 0.25, "formation_energy_eV_per_atom": -0.724, "structure_is_from": "the Materials Project"}], "energy_above_that_mixture_meV_per_atom": 38}, "structure": {"cell": {"a": 3.392, "c": 14.356}, "sites": [["Zr", "2g", 0, 0, 0.3287], ["Zr", "2h", "1/3", "2/3", 0.1566], ["Ga", "1a", 0, 0, 0], ["C", "2i", "2/3", "1/3", 0.2433], ["Bi", "1d", "1/3", "2/3", 0.5]], "relaxed_in": "r²SCAN", "before_relaxation": {"source": "a calculated one from the Open Quantum Materials Database", "space_group": "P-6m2", "cell": {"a": 3.398, "c": 14.453}, "sites": [["Zr", "2g", 0, 0, 0.329], ["Zr", "2h", "1/3", "2/3", 0.1573], ["Ga", "1a", 0, 0, 0], ["C", "2i", "2/3", "1/3", 0.2436], ["Bi", "1d", "1/3", "2/3", 0.5]]}}, "notes_on_the_results": {"notes": ["Through its 3 C, each Zr shares edges with 3 Zr, and corners with 9 Zr (Zr–C–Zr 94 to 180°). That count leaves out Ga and Bi.", "The formation energy is relative to ω-Zr (lower in r²SCAN than its usual form), α-Ga, graphite and rhombohedral Bi.", "No lower state came from starting with parallel spins.", "Its electrons could fill whole bands, but these overlap the next by at least 1.55 eV."]}, "run_times": {"relaxation_and_ground_state": ["The learned potential PET-MAD, first guess at the structure, which DFT may not use (8 atoms): 10 s on 4 vCPUs (AMD EPYC).", "r²SCAN single point, 5 runs (8 atoms): from 9 s (363 k-points, light settings) to 21 s (900 k-points) on 4 vCPUs (AMD EPYC), summing to 73 s.", "r²SCAN relaxation (8 atoms, 363 k-points, 5 steps): 20 s on 4 vCPUs (AMD EPYC).", "r²SCAN relaxation (8 atoms, 900 k-points, 4 steps): 14 s on 16 vCPUs (AMD EPYC).", "r²SCAN single point with band energies (8 atoms, 432 k-points, bands at 144 k-points): 28 s on 4 vCPUs (AMD EPYC).", "r²SCAN single point with density of states (8 atoms, 162 k-points, 1,296-point k-mesh for the density of states): 21 s on 4 vCPUs (AMD EPYC).", "r²SCAN+SOC single point with density of states (8 atoms, 162 k-points, 1,296-point k-mesh for the density of states): 18 s on 16 vCPUs (AMD EPYC).", "Together these used 19 vCPU-minutes."]}}